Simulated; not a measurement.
{"formula": "Ba5Sr", "space_group": "Cm", "property": "relaxed structure and formation energy", "method": {"name": "r²SCAN", "program": "dft", "known_error": "On alloys and other crystals with few anions or none in our tests, it missed measured formation enthalpies by 0.05 eV per atom and volumes by 1.5% on average. Its competing phases and elements may have used any of our builds. Put on one zero, their energies agreed within 0.13 meV per atom in nine of ten, but about one magnetic run in fifty ended in another state."}, "notes": ["A learned potential took the relaxation's first steps, and DFT finished it. No distortion of lower symmetry was looked for, except any that an order of spins or orbitals brings, so the crystal may be unstable against one.", "The hull is built from a list of measured and predicted phases of these elements, in the same method. Most of those were relaxed by a learned potential and then loosely by DFT, which in a few left the potential's cell as it was.", "The states at the Fermi level are averaged over about 0.1 eV.", "A label such as Ba1 counts that element's sites, in the structure's order.", "The formation energy is relative to bcc Ba and fcc Sr (ferromagnetic in r²SCAN, unlike the real metal; the moments lower that metal by about 8 meV per Sr atom)."], "caution": "Some of these results are doubtful; see the notes after them.", "values": {"formation_energy_eV_per_atom": -0.062, "energy_above_hull_meV_per_atom": 0, "cohesive_energy_eV_per_atom": 2.06, "band_gap_eV": 0.0, "states_at_fermi_level_per_eV_per_atom": 0.38, "unenhanced_sommerfeld_coefficient_mJ_per_K2_per_mol_of_atoms": 0.9, "density_g_per_cm3": 3.28, "volume_Å3_per_atom": 65.28, "magnetic_order": "ferromagnetic", "kind_of_order_is_decided_in_this_method": false, "net_moment_μB_per_formula_unit": 0.14, "dimensions_of_bonding": 3, "is_polar": true, "nearest_neighbours_Å": {"Ba–Ba": 4.43, "Ba–Sr": 4.45}, "neighbours": {"Ba1": "10 Ba at 4.48 to 4.65 Å and 2 Sr at 4.50 Å [anticuboctahedron]", "Ba2": "10 Ba at 4.45 to 4.59 Å and 2 Sr at 4.46 Å [anticuboctahedron]", "Ba3": "10 Ba at 4.43 to 4.65 Å and 2 Sr at 4.53 Å [anticuboctahedron]", "Ba4": "9 Ba at 4.43 to 4.56 Å and 3 Sr (2 at 4.45 and 1 at 4.51 Å) [anticuboctahedron]", "Ba5": "11 Ba at 4.48 to 4.59 Å and 1 Sr at 4.49 Å [anticuboctahedron]", "Sr": "10 Ba at 4.45 to 4.53 Å and 2 Sr at 4.56 Å [anticuboctahedron]"}, "lowest_mixture_of_other_formulas": [{"formula": "Ba13Sr2", "space_group": "P-1", "share_of_atoms": 0.959, "formation_energy_eV_per_atom": -0.022, "structure_is_from": "Alexandria"}, {"formula": "BaSr17", "space_group": "C2/m", "share_of_atoms": 0.041, "formation_energy_eV_per_atom": -0.006, "structure_is_by_analogy": true}], "energy_above_that_mixture_meV_per_atom": -41}, "structure": {"cell": {"a": 16.506, "b": 4.563, "c": 10.718, "beta": 103.99}, "sites": [["Ba", "2a", 0, 0, 0], ["Ba", "2a", 0.053, 0, 0.6034], ["Ba", "2a", 0.3291, 0, 0.6573], ["Ba", "2a", 0.3839, 0, 0.2729], ["Ba", "2a", 0.7212, 0, 0.9397], ["Sr", "2a", 0.6633, 0, 0.3277]], "relaxed_in": "r²SCAN", "before_relaxation": {"source": "a calculated one from the Alexandria database", "space_group": "Cm", "cell": {"a": 16.486, "b": 4.438, "c": 10.581, "beta": 105.8}, "sites": [["Ba", "2a", 0, 0, 0], ["Ba", "2a", 0.0552, 0, 0.6065], ["Ba", "2a", 0.33, 0, 0.6612], ["Ba", "2a", 0.3861, 0, 0.2754], ["Ba", "2a", 0.7207, 0, 0.9432], ["Sr", "2a", 0.6653, 0, 0.3305]]}}, "notes_on_the_results": {"notes": ["Another structure of this formula, one from Alexandria in space group Cmmm, lies 46 meV per atom above the crystal.", "The magnetic order is undecided, since no order with opposed spins was tried. DFT often gives a metal weak moments that the real one lacks, so this one's may not be real."]}, "run_times": {"relaxation_and_ground_state": ["The learned potential PET-MAD, first guess at the structure, which DFT may not use (6 atoms): 13 s on 4 vCPUs (AMD EPYC).", "r²SCAN single point, 4 runs (6 atoms): from 18 s (96 k-points, light settings) to 1.9 min (96 k-points, spin-polarised, light settings) on 4 vCPUs (Intel Xeon), summing to 3.6 min.", "r²SCAN relaxation, 4 runs (6 atoms): from 22 s (120 k-points, 8 steps) to 84 s (120 k-points, spin-polarised, 6 steps) on 16 vCPUs, summing to 3.1 min.", "r²SCAN single point with band energies (6 atoms, 240 k-points, bands at 178 k-points, spin-polarised): 1.9 min on 16 vCPUs (Intel Xeon).", "Together these used 96 vCPU-minutes."]}}